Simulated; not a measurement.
{"formula": "CsKCeBr6", "space_group": "P-31c", "property": "effective masses", "method": {"name": "r²SCAN+rVV10 without spin–orbit coupling or phonons, as the bare bands' conductivity masses, averaged over each edge's carriers at 300 K", "program": "The DFT code and BoltzTraP2 26.3.1", "known_error": "Our tests don't cover masses that fail their checks, or that are from a gap under 0.1 eV."}, "notes": ["Values are capped at 50 mₑ. A heavier mass is only rough, and the interpolation's noise can make it far too light.", "The remaining notes are on the crystal's structure and ground state.", "r²SCAN leaves the 4f electron of trivalent Ce at the Fermi level, which can make an insulator a metal. A partly filled 4f shell has several states in r²SCAN, and a calculation can end in one that is up to 0.1 eV per atom above the lowest.", "The gap of a halide in r²SCAN+rVV10 is typically 25 to 35% too narrow, by our tests."], "caution": "Some of these results are doubtful; see the notes after them.", "values": {"electron_mass_mₑ": null, "hole_mass_mₑ": null}, "structure": {"cell": {"a": 8.142, "c": 13.403}, "sites": [["Cs", "2b", 0, 0, 0], ["K", "2c", "1/3", "2/3", 0.25], ["Ce", "2d", "2/3", "1/3", 0.25], ["Br", "12i", 0.0438, 0.3998, 0.6294]], "relaxed_in": "r²SCAN+rVV10", "starting_structure": "a calculated one from the Alexandria database"}, "ground_state": {"method": "r²SCAN+rVV10", "program": "dft", "energy_above_hull_meV_per_atom": 70, "magnetic_order": "none"}, "notes_on_the_results": {"notes": ["Carrier masses, by BoltzTraP2 on the DFT code's bands in r²SCAN+rVV10 without spin–orbit coupling, whose gap is 1.50 eV. They are averaged over the carriers in all of a band edge's valleys at 300 K, with one relaxation time. Below, k is in the reciprocal axes of the conventional cell. The figures in these notes are only a guide, and aren't given as values.", "Electrons, whose edge lies at Γ: over 66000 mₑ in the ab plane and 25000 along c, with a harmonic mean of 43000. Their band comes within 0.02 eV of that edge at a point near k = (0.6, −0.27, 0.33), where the gap counts as direct. Their density-of-states mass, with all bands and valleys, is 34.5 mₑ. Two bands meet at the edge, to within 5 meV.", "Holes, whose edge lies at a point near k = (0.6, −0.27, 0.33): 15.6 mₑ in the ab plane and 5.57 along c, with a harmonic mean of 9.74. Their density-of-states mass, with all bands and valleys, is 11.9 mₑ. At the edge's own wavevector, the next band lies 0.07 eV lower. Among the states within 0.1 eV of the edge, that vertical distance falls to zero.", "The interpolation failed our checks on a uniform k-mesh of 75 points, so these masses are from one of 600, with any finer points near the band edges.", "These masses aren't settled, since they fail our usual checks: the electrons' interpolated slopes are too far from the calculated ones.", "The remaining notes are on the crystal's structure and ground state.", "Its Ce comes out tetravalent, with no moment, which is doubtful in a compound without N, O, F or Cl: in our tests Ce was trivalent in all 30 such compounds that had a gap and a measured structure, though most of their formulas ask for that. So the real crystal, if it exists, may have moments on Ce, and then a narrower gap or none, whatever the method's usual error."]}, "run_times": {"this_property": ["r²SCAN+rVV10 single point with band energies, 26 runs (18 atoms, 18 k-points): from 10 s (bands at 12 k-points) to 3.4 min (bands at 751 k-points) on 16 vCPUs, summing to 33 min.", "r²SCAN+rVV10 single point with band energies, 3 runs (18 atoms, 18 k-points): from 19 s (bands at 2 k-points) to 34 s (bands at 1 k-point) on 4 vCPUs (Intel Xeon), summing to 73 s.", "BoltzTraP2, band interpolation and Boltzmann transport, 2 runs (18 atoms, 26 bands): 5 s (96 irreducible k-points) and 50 s (495 irreducible k-points) on 4 vCPUs (Intel Xeon).", "BoltzTraP2, band interpolation and Boltzmann transport (18 atoms, 26 bands, 2,264 irreducible k-points): 2.8 min on 32 vCPUs (AMD EPYC).", "Together these used 11 vCPU-hours."]}}